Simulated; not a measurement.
{"formula": "La", "space_group": "P6_3/mmc", "property": "the elastic constants, and the bulk, shear and Young's moduli", "method": {"name": "small strains, starting from the crystal as relaxed in r²SCAN+D3", "program": "our DFT code", "run_in": "r²SCAN+D3", "as_run": ["Our DFT code strained the relaxed crystal, in r²SCAN+D3."], "in_general": "The cell is strained slightly along each independent direction, its atoms are relaxed, and the elastic constants are read from the stresses, in the ground state's own method and magnetic order. The moduli are Hill's means for a dense polycrystal at 0 K. They say how a perfect crystal gives at first, and nothing of when it yields or breaks. Our DFT code, VASP or ABINIT gives the forces and stresses, and our own scripts fit the constants to them. Outside our DFT code they also relax the atoms, and they correct VASP's stress for its cutoff."}, "notes": ["Our DFT code strained the relaxed crystal, in r²SCAN+D3."], "structure": {"cell": {"a": 3.734, "c": 11.875}, "sites": [["La", "2a", 0, 0, 0], ["La", "2c", "1/3", "2/3", 0.25]], "relaxed_in": "r²SCAN+D3", "starting_structure": "a measured one from the Crystallography Open Database"}, "values": {"bulk_modulus_in_GPa": 23, "shear_modulus_in_GPa": 14, "Young's_modulus_in_GPa": 34}, "notes_on_the_results": {"notes": ["Elastic constants in GPa (atoms relaxed under strains of about 2%, x along a and y in the plane of a and b): C₁₁ = 42.9, C₁₂ = 18.1, C₁₃ = 9.4, C₃₃ = 49.1, C₄₄ = 12.1.", "A polycrystal, by Hill's mean: bulk modulus 23.2 GPa, shear modulus 13.5 GPa, Young's modulus 34.0 GPa, Poisson's ratio 0.26."]}, "run_times": {"this_calculation": ["Our DFT code, r²SCAN+D3 relaxation in a fixed cell for the elastic constants, 4 runs (4 atoms, 2,800 k-points): from 7 s (1 step) to 94 s (4 steps) on 16 vCPUs, summing to 2.6 min."]}}